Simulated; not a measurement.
{"material": "amorphous In₆₀W₁₈Al₁₁Hf₁₁ oxide", "family": "amorphous oxide semiconductors", "design": {"base": "In", "second": "Hf", "second_percent": 11, "third": "W", "third_percent": 18, "fourth": "Al", "fourth_percent": 11}, "nominal_atomic_percent": {"Al": 3.89, "Hf": 3.89, "In": 21.24, "O": 64.6, "W": 6.37}, "method": "The learned potential PET-MAD-S 1.6 cooled 6 melts of about 99 atoms (starting temperature 3000 to 3400 K) at 67 to 74 K/ps, with its pressure corrected to DFT's, to 45% of their starting temperature, and then to 300 K in a few ps. r²SCAN+rVV10 then relaxed each glass's atoms and volume at 0 K. Springs kept the hot anions from pairing. So fast a quench leaves more disorder than a real glass has, and the composition may really crystallise or unmix. VASP then calculated the cells in r²SCAN+rVV10 at one k-point, without spin. A cell counts as relaxed if no force is over 0.15 eV/Å. A learned potential proposes how the ions follow a strain or a field, and directions in which it slides are pinned. That can leave one cell's modulus a fifth too high. The moduli are Voigt's averages, an upper bound. Neighbours are counted within 1.32 times the cation's usual distance to its three nearest anions, and their means are over the cations. The mean bond length averages each kind of bond's median. The formation energy is from the elements' crystals and molecules, whose runs had their own cutoff and k-meshes, with no correction. The electrons' responses are plain r²SCAN's. The spectrum is of independent electrons on a finer mesh, with the empty bands raised by HSE06's shift. Tauc's line is fitted where α is 30,000 to 200,000 per cm, and no gap is given where it ends well below the cells' lowest transitions. The index is at 633 nm, from ε∞ in a finite field, with that spectrum's dispersion.", "check_against_measurements": {"summary": "Against measurements on dense films and bulk glasses of oxides and oxynitrides, this method's mean error, and its root-mean-square error in a change, were: density 1% low and 5% (45 cases); Young's modulus 18% low and 21% (29 cases); index 1% high and 3% (34 cases); dielectric constant κ 3% low and 37% (76 cases); Tauc gap 13% low and 23% (31 cases, and 1 with no value). Over amorphous materials of all sorts, they were 1% high and 2% for 50 bond lengths, and 1% high and 13% for 53 coordination numbers. No formation energy or thermal conductivity was compared.", "properties": {"density": {"bar": "met", "least_change_taken_as_resolved": "12%"}, "Young's modulus": {"bar": "missed, with an error in a change of 21% (23% among films), against a bar of 11% and 64% for predicting no change", "least_change_taken_as_resolved": "26%"}, "refractive index": {"bar": "missed, with an error in a change of 4.1% among films, against a bar of 3.5% and 19% for predicting no change", "least_change_taken_as_resolved": "7%"}, "dielectric constant κ": {"bar": "missed, with an error in a change of 37% (45% among films), against a bar of 15% and 90% for predicting no change", "least_change_taken_as_resolved": "57%"}, "mean bond length": {"bar": "missed, with an error in a change of 2.7% among films, against a bar of 2% and 22% for predicting no change", "least_change_taken_as_resolved": "4%"}, "mean coordination number": {"bar": "missed, with an error in a change of 13% (15% among films), against a bar of 10% and 69% for predicting no change", "least_change_taken_as_resolved": "17%"}}}, "density_g_per_cm3": {"mean": 6.812, "standard_error": 0.086, "cells": 6}, "youngs_modulus_gpa": {"mean": 93.384, "standard_error": 3.894, "cells": 6}, "refractive_index": {"mean": 2.044, "standard_error": 0.01, "cells": 4}, "static_dielectric_constant": {"mean": 15.7, "standard_error": 0.606, "cells": 4}, "tauc_gap_ev": {"mean": 3.62, "standard_error": 0.05, "cells": 4}, "mean_coordination": {"mean": 5.474, "standard_error": 0.058, "cells": 6}, "mean_bond_length_angstrom": {"mean": 2.064, "standard_error": 0.005, "cells": 6}, "formation_energy_ev_per_atom": {"mean": -2.256, "standard_error": 0.007, "cells": 6}, "reuss_lower_bound_on_youngs_modulus_gpa": 82.22, "neighbours": {"Al": {"O": {"number": 4.304, "median_distance_angstrom": 1.785}}, "Hf": {"O": {"number": 6.261, "median_distance_angstrom": 2.098}}, "In": {"O": {"number": 5.654, "median_distance_angstrom": 2.153}}, "O": {"Al": {"number": 0.257, "median_distance_angstrom": 1.785}, "Hf": {"number": 0.374, "median_distance_angstrom": 2.098}, "In": {"number": 1.865, "median_distance_angstrom": 2.153}, "W": {"number": 0.504, "median_distance_angstrom": 1.851}}, "W": {"O": {"number": 5.105, "median_distance_angstrom": 1.851}}}, "spectrum": {"note": "Near and below the gap it includes the defect states that so fast a quench leaves.", "photon_energy_ev": [2.6, 3.1, 3.6, 4.1, 4.6, 5.1, 5.6, 6.1, 6.6], "epsilon_2": [0.0, 0.0, 0.06, 0.297, 0.975, 1.847, 2.829, 3.284, 3.244]}, "notes_on_the_results": {"remarks": ["HSE06's highest filled and lowest empty levels at Γ, which may be a defect's, lie 3.37, 3.52, 3.39, 3.32 eV apart in the cells. It puts the six levels on each side of the gap 1.07 eV further apart, on average, than r²SCAN does.", "Tauc's line is fitted to the cells' mean r²SCAN spectrum of independent electrons, raised by that much, where α is 30,000 to 200,000 cm⁻¹. α first reaches 10,000 cm⁻¹ at 3.80 eV and 100,000 cm⁻¹ at 4.65 eV.", "The cells' own indices are 2.057, 2.014, 2.047, 2.060, and those cells' mean density is 6.916 g/cm³."]}, "run_times": ["melt and quench on the learned potential PET-MAD-S 1.6 (with VASP's single points, to correct its pressure), 6 runs (96 to 101 atoms): 2,743 to 3,484 s each on 16 vCPUs (AMD EPYC).", "r²SCAN+rVV10 relaxation in VASP, 6 runs (96 to 101 atoms): 1,017 to 9,132 s each on 16 vCPUs (AMD EPYC, Intel Xeon).", "r²SCAN response to a field in VASP, 4 runs (96 to 101 atoms): 1,482 to 2,402 s each on 16 vCPUs (AMD EPYC).", "r²SCAN+rVV10 force constants in VASP, 4 runs (96 to 101 atoms): 687 to 1,541 s each on 16 vCPUs (AMD EPYC, Intel Xeon).", "r²SCAN+rVV10 elastic constants in VASP, 6 runs (96 to 101 atoms): 1,521 to 2,824 s each on 16 vCPUs (AMD EPYC, Intel Xeon).", "HSE06 levels in VASP, 4 runs (96 to 101 atoms): 233 to 386 s each on 16 vCPUs (AMD EPYC, Intel Xeon).", "r²SCAN optical spectrum in VASP, 4 runs (96 to 101 atoms): 1,301 to 2,868 s each on 16 vCPUs (AMD EPYC, Intel Xeon)."]}